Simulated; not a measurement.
{"formula": "W2MoSe2S4", "space_group": "P-6m2", "property": "second-order optical susceptibility", "method": {"name": "r²SCAN perturbation theory to third order, for the electrons at low frequency with the ions held, on the structure from r²SCAN+rVV10", "program": "The DFT code, with our own scripts for the figures over directions", "known_error": "In our tests on CdTe, ZnGeP₂, GaAs and ZnO, whose gaps in r²SCAN are under 1.5 eV, the largest entries were 1.2, 1.2, 1.35 and 3.2 times those measured with infrared light (ZnO's by Zu et al., arXiv:2304.14532), and a smaller entry was far rougher."}, "notes": ["The response has local fields but no excitons, and keeps r²SCAN's own gap, which is about 1.3 eV on its k-mesh, though a mesh can miss the band edges.", "d is half of χ⁽²⁾, in Voigt's notation with x along a and z along c. Symmetry, and Kleinman's at low frequency, gives the entries that aren't listed, and all change sign in the inverted crystal.", "A powder's d is Kurtz and Perry's root mean square over orientations, which ignores phase matching. The largest d is a size, without its sign.", "Miller's ratio is the powder's d over the cube of the mean linear susceptibility.", "A direction in square brackets is a lattice vector's.", "The values leave out spin–orbit coupling.", "The remaining notes are on the crystal's structure and ground state.", "The gap in r²SCAN+rVV10 is typically 20 to 30% too narrow, by our tests."], "caution": "The crystal's structure or ground state is in some doubt; see the notes after the results.", "structure": {"cell": {"a": 3.21, "c": 19.655}, "sites": [["W", "2g", 0, 0, 0.327], ["Mo", "1c", "1/3", "2/3", 0], ["Se", "2g", 0, 0, 0.086], ["S", "2h", "1/3", "2/3", 0.2481], ["S", "2h", "1/3", "2/3", 0.4058]], "relaxed_in": "r²SCAN+rVV10", "starting_structure": "a calculated one from the Alexandria database"}, "values": {"powder_d_pm_per_V": 14.1, "largest_d_with_pump_and_harmonic_polarised_alike_pm_per_V": 20.4, "light_polarised_for_that_d": "along [1 −1 0]", "d_pm_per_V": {"d22": -20.4}, "refractive_indices_for_light_polarised": {"across c": 3.715, "along c": 2.259}, "miller_ratio_pm_per_V": 0.014}, "ground_state": {"method": "r²SCAN+rVV10", "program": "dft", "energy_above_hull_meV_per_atom": 20, "magnetic_order": "none"}, "notes_on_the_results": {"notes": ["The remaining notes are on the crystal's structure and ground state.", "In a separate calculation of its elastic constants at 0 K, a strain lowered the structure's energy, so it came out mechanically unstable. These values are for it undistorted."]}, "run_times": {"this_property": ["r²SCAN DFPT Raman tensors and χ⁽²⁾ with their ground state (9 atoms, 98 k-points, 288-point k-mesh for the density and further k-points of its own for the field's response): 86 s on 16 vCPUs (AMD EPYC)."]}}